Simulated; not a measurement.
{"formula": "Mg2Hf2Rh3", "space_group": "R-3m", "property": "plasma frequency and Fermi velocity", "method": {"name": "r²SCAN", "program": "The DFT code and BoltzTraP2 26.3.1", "known_error": "In our tests on 28 metals, its plasma frequencies missed the measured ones by 13% in the median and were mostly too high, most of all in the magnets Fe and FeSn, at 1.7 and 2.6 times the measured."}, "notes": ["BoltzTraP2 interpolated the bands from 169 irreducible k-points. The sums over the Fermi surface are at 300 K, without spin–orbit coupling. The plasma frequency is Drude's, unscreened. All electrons are taken to have one mean free path λ, which isn't calculated. Correlations that make electrons heavier are left out."], "values": {"plasma_frequency_eV": 4.1, "rms_fermi_velocity_1e5_m_per_s": 4.71, "resistivity_times_mean_free_path_1e-16_ohm_m2": 14.7, "lowest_plasma_frequency_eV": 3.1, "highest_plasma_frequency_eV": 4.52, "resistivity_times_mean_free_path_along_best_axis_1e-16_ohm_m2": 12.5, "resistivity_times_mean_free_path_along_worst_axis_1e-16_ohm_m2": 22.8}, "structure": {"cell": {"a": 4.528, "c": 21.406}, "sites": [["Mg", "6c", 0, 0, 0.1312], ["Hf", "6c", 0, 0, 0.3819], ["Rh", "3a", 0, 0, 0], ["Rh", "6c", 0, 0, 0.2584]], "relaxed_in": "r²SCAN", "starting_structure": "a calculated one from the Alexandria database"}, "ground_state": {"method": "r²SCAN", "program": "dft", "energy_above_hull_meV_per_atom": 60, "magnetic_order": "none"}, "notes_on_the_results": {"notes": ["The plasma frequency is 4.52 eV in the ab plane and 3.10 along c, with a root mean square of 4.10. On their own k-mesh, these sums have 0.53 states per eV and atom at the Fermi level.", "The resistivity times λ is 12.5 × 10⁻¹⁶ Ω m² in the ab plane and 22.8 along c, with a harmonic mean of 14.7."]}, "run_times": {"this_property": ["r²SCAN single point with band energies, 2 runs (7 atoms, 392 k-points): 14 s (bands at 80 k-points) and 19 s (bands at 169 k-points) on 4 vCPUs (AMD EPYC).", "r²SCAN single point with band energies (7 atoms, 392 k-points, bands at 320 k-points): 12 s on 16 vCPUs (AMD EPYC).", "BoltzTraP2, band interpolation and Boltzmann transport, 2 runs (7 atoms, 3 bands): 4 s (80 irreducible k-points) and 5 s (169 irreducible k-points) on 4 vCPUs (AMD EPYC).", "Together these used 6.0 vCPU-minutes."]}}